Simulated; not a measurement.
{"formula": "AgPbBrCl2", "space_group": "P2_1/m", "property": "spin–orbit splittings at the band edges", "method": {"name": "r²SCAN with spin–orbit coupling", "program": "dft", "known_error": "In our tests on 11 semiconductors with no atom heavier than tellurium, r²SCAN's split-off energies were typically 5% under the measured ones (in Carrier and Wei, arXiv:cond-mat/0403409), while its gaps are usually too narrow, and its spin splittings have had only one test against measurement (Sakano et al., arXiv:1205.3005)."}, "notes": ["The bands, and so the gap, were made self-consistent with spin–orbit coupling, with no atom moved.", "The crystal has an inversion, which with time reversal keeps every level twofold, so no band's spins are split.", "Coordinates of k are in the reciprocal axes of the conventional cell.", "The remaining notes are on the crystal's structure and ground state.", "r²SCAN+rVV10 puts Cu's and Ag's filled d levels too high, so such a compound's gap is typically 1 to 2 eV too narrow, and can close.", "With spin–orbit coupling a gap in r²SCAN+rVV10 is usually too narrow, so it needn't be nearer the real one than the gap without."], "caution": "The crystal's structure or ground state is in some doubt; see the notes after the results.", "structure": {"cell": {"a": 7.405, "b": 4.176, "c": 8.564, "beta": 91.47}, "sites": [["Ag", "2e", 0.0779, 0.25, 0.383], ["Pb", "2e", 0.3636, 0.25, 0.7962], ["Br", "2e", 0.7139, 0.25, 0.523], ["Cl", "2e", 0.3745, 0.25, 0.1252], ["Cl", "2e", 0.8866, 0.25, 0.1332]], "relaxed_in": "r²SCAN+rVV10", "starting_structure": "a calculated one from the Alexandria database"}, "values": {"r²SCAN_gap_without_the_coupling_eV": 2.56, "r²SCAN_gap_with_the_coupling_eV": 2.36, "valence_top_at": "Γ", "conduction_bottom_at": "zone-boundary point k = (0, 0, 0.5)", "valence_spin_splitting_meV": 0, "valence_spin_splitting_coefficient_α_eV_Å": 0, "conduction_spin_splitting_meV": 0, "conduction_spin_splitting_coefficient_α_eV_Å": 0}, "ground_state": {"method": "r²SCAN+rVV10", "program": "dft", "energy_above_hull_meV_per_atom": 52, "magnetic_order": "none"}, "notes_on_the_results": {"notes": ["Without the coupling, neither edge is a threefold level that lies clear of the other bands, so no split-off energy is given.", "The remaining notes are on the crystal's structure and ground state.", "The crystal's relaxation moved far from the starting structure."]}, "run_times": {"this_property": ["r²SCAN single point, 2 runs (10 atoms): 10 s (36 k-points) and 18 s (150 k-points) on 4 vCPUs (Intel Xeon).", "r²SCAN single point with band energies (10 atoms, 36 k-points, bands at 80 k-points): 21 s on 16 vCPUs (Intel Xeon).", "r²SCAN single point with band energies, 2 runs (10 atoms, 36 k-points): 16 s (bands at 17 k-points) and 27 s (bands at 45 k-points) on 4 vCPUs (Intel Xeon).", "r²SCAN+SOC single point with band energies (10 atoms, 36 k-points, with a search for the band edges over many further k-points): 11 s on 16 vCPUs (Intel Xeon).", "Together these used 13 vCPU-minutes."]}}